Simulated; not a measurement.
{"formula": "CuCdCr4O8", "space_group": "I-4m2", "property": "magnetic ground state among collinear orders", "method": {"name": "r²SCAN+U (U = 3 eV on Cu and 1 eV on Cr)", "program": "dft", "known_error": "On oxides and halides with a U in our tests, it told rightly whether a magnet has a net moment or is an antiferromagnet in 158 of 184, missed measured ordered moments by 0.3 μB on average, and gave an order to 10 of 11 that really have none. Its competing phases and elements may have used any of our builds. Put on one zero, their energies agreed within 0.13 meV per atom in nine of ten, but about one magnetic run in fifty ended in another state."}, "notes": ["The moments are spins alone, and a site's is that within a sphere whose radius is about 0.4 of its atom's shortest bond.", "A label such as O2 counts that element's sites, in the structure's order.", "In our tests on ten oxides and oxychlorides of divalent Cu, the gap in r²SCAN with a U missed measured ones by 0.4 eV on average, and was from 1.0 too narrow to 0.4 too wide.", "With a U, an order of the d orbitals can distort a crystal far more than it really does."], "caution": "Some of these results are doubtful; see the notes after them.", "structure": {"cell": {"a": 6.083, "c": 8.19}, "sites": [["Cu", "2a", 0, 0, 0], ["Cd", "2c", 0, 0.5, 0.25], ["Cr", "8i", 0.2512, 0, 0.3745], ["O", "8i", 0.2074, 0, 0.6121], ["O", "8i", 0.2825, 0, 0.1267]], "relaxed_in": "r²SCAN+U (U = 3 eV on Cu and 1 eV on Cr)", "starting_structure": "a calculated one from the Alexandria database"}, "values": {"magnetic_order": "antiferromagnetic", "kind_of_order_is_decided_in_this_method": true, "net_moment_μB_per_formula_unit": 0.0, "site_moments_μB": {"Cu": [0.63, -0.63], "Cr": [2.42, -2.42], "O2": [0.05, -0.05]}, "list_of_orders": [{"order": "the ground state's order (spins opposed in half of the Cr–Cr pairs at 2.97 Å and none at 3.04 Å)", "energy_meV_per_magnetic_atom": -2.6}, {"order": "parallel spins on Cr with Cu opposed", "energy_meV_per_magnetic_atom": 0}, {"order": "spins opposed in half of the Cr–Cr pairs at 2.97 Å and half at 3.04 Å", "energy_meV_per_magnetic_atom": 7.1}, {"order": "spins opposed in all of the Cr–Cr pairs at 2.97 Å and none at 3.04 Å", "energy_meV_per_magnetic_atom": 9.5}]}, "ground_state": {"method": "r²SCAN+U", "program": "dft", "energy_above_hull_meV_per_atom": 16}, "notes_on_the_results": {"notes": ["By their coarse meshes of k-points, the list's energies can be several meV off.", "The crystal's relaxation began in space group F-43m with 14 atoms in the primitive cell, and didn't keep that symmetry.", "Spins are opposed in all of the Cr–Cr pairs at 2.96 Å and in none at 2.98 Å. The spins form alternating (001) layers, 1.0 to 2.0 Å apart. In the usual cubic axes of the undistorted crystal, they are (100) layers.", "This is the lowest state found from 25 collinear starts. The list's distances and energies, per Cu or Cr atom, are from rougher runs with fewer k-points, on the structure relaxed from parallel spins. With the two compared states relaxed and with the full k-points, this state lies 6.1 meV per Cu or Cr atom below the state whose large Cr spins are parallel. The list leaves out further states, from +12.2 up.", "The electrons with a U may settle in several states, and this is the lowest that a search found in this cell. The orbitals with a U have less symmetry than the starting structure, and the atoms were free to follow. A run that starts from free atoms' orbitals, with high parallel spins, ends instead in a metal. That lies 17 meV per atom above the lowest state that a search of the orbitals finds, with both on a starting guess that a learned potential had relaxed and DFT hadn't."]}}